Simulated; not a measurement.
{"formula": "Y2Pt4GaAl3", "space_group": "P-4m2", "property": "relaxed structure and formation energy", "method": {"name": "r²SCAN", "program": "our DFT code", "known_error": "On alloys and other crystals with few anions or none in our tests, it missed measured formation enthalpies by 0.05 eV per atom and volumes by 1.5% on average. Its competing phases and elements may have used any of our builds. Put on one zero, their energies agreed within 0.13 meV per atom in nine of ten, but about one magnetic run in fifty ended in another state."}, "notes": ["A learned potential took the relaxation's first steps, and DFT finished it. No distortion of lower symmetry was looked for, except any that an order of spins or orbitals brings, so the crystal may be unstable against one.", "The values with spin–orbit coupling rest on a further run, with no atom moved. All the others leave it out. In our tests on six compounds, our DFT code and VASP differed by 0.01 eV per atom on average in the coupling's effect on the formation energy.", "The hull is built from a list of measured and predicted phases of these elements, in the same method. Most of those were relaxed by a learned potential and then loosely by DFT, which in a few left the potential's cell as it was.", "In our tests the cohesive energies of 22 transition metals missed by 0.4 eV per atom on average, and a compound carries its elements' errors in proportion.", "The states at the Fermi level are averaged over about 0.1 eV.", "A label such as Pt1 counts that element's sites, in the structure's order.", "The formation energy is relative to hcp Y (ferromagnetic in r²SCAN, unlike the real metal; the moments lower that metal by about 40 meV per Y atom), fcc Pt, α-Ga and fcc Al.", "Our list of phases has no other structure of this formula, so none was compared."], "values": {"formation_energy_eV_per_atom": -1.169, "energy_above_hull_meV_per_atom": 29, "cohesive_energy_eV_per_atom": 5.63, "band_gap_eV": 0.0, "states_at_fermi_level_per_eV_per_atom": 0.5, "unenhanced_sommerfeld_coefficient_mJ_per_K2_per_mol_of_atoms": 1.18, "density_g_per_cm3": 10.13, "volume_Å3_per_atom": 18.18, "magnetic_order": "none", "formation_energy_with_spin_orbit_eV_per_atom": -1.158, "band_gap_with_spin_orbit_eV": 0.0, "states_at_fermi_level_with_spin_orbit_per_eV_per_atom": 0.49, "dimensions_of_bonding": 3, "is_polar": false, "nearest_neighbours_Å": {"Pt–Al": 2.42, "Pt–Ga": 2.54, "Y–Pt": 3.13}, "neighbours": {"Y": "8 Pt (4 at 3.13 and 4 at 3.41 Å), 6 Al (4 at 3.21 and 2 at 3.31 Å) and 2 Ga at 3.31 Å", "Pt1 and Pt2": "4 Al at 2.50 Å, 4 Pt at 2.93 Å and 4 Y at 3.41 Å [distorted cuboctahedron]", "Pt3": "3 Al (1 at 2.42 and 2 at 2.54 Å), 2 Ga at 2.54 Å and 4 Y at 3.13 Å", "Ga": "4 Pt at 2.54 Å, 4 Al at 2.93 Å and 4 Y at 3.31 Å [distorted cuboctahedron]", "Al1": "4 Pt at 2.54 Å, 4 Ga at 2.93 Å and 4 Y at 3.31 Å [distorted cuboctahedron]", "Al2": "5 Pt (1 at 2.42 and 4 at 2.50 Å) and 4 Y at 3.21 Å"}, "lowest_mixture_of_other_formulas": [{"formula": "YPt3Al2", "space_group": "P6_3/mmc", "share_of_atoms": 0.3, "formation_energy_eV_per_atom": -1.257, "structure_is_from": "OQMD"}, {"formula": "YPtGa", "space_group": "Pnma", "share_of_atoms": 0.3, "formation_energy_eV_per_atom": -1.203, "structure_is_from": "the Materials Project"}, {"formula": "Y3Pt5Al6", "space_group": "Immm", "share_of_atoms": 0.233, "formation_energy_eV_per_atom": -1.199, "structure_is_from": "our own calculations"}, {"formula": "Pt2Al3", "space_group": "P-3m1", "share_of_atoms": 0.167, "formation_energy_eV_per_atom": -1.083, "structure_is_from": "the Materials Project"}], "energy_above_that_mixture_meV_per_atom": 29}, "structure": {"cell": {"a": 4.145, "c": 10.579}, "sites": [["Y", "2g", 0, 0.5, 0.2565], ["Pt", "1a", 0, 0, 0], ["Pt", "1b", 0.5, 0.5, 0], ["Pt", "2g", 0, 0.5, 0.639], ["Ga", "1c", 0.5, 0.5, 0.5], ["Al", "1d", 0, 0, 0.5], ["Al", "2g", 0, 0.5, 0.8681]], "relaxed_in": "r²SCAN", "before_relaxation": {"source": "a calculated one from the Alexandria database", "space_group": "P-4m2", "cell": {"a": 4.126, "c": 10.885}, "sites": [["Y", "2g", 0, 0.5, 0.2551], ["Pt", "1a", 0, 0, 0], ["Pt", "1b", 0.5, 0.5, 0], ["Pt", "2g", 0, 0.5, 0.6412], ["Ga", "1c", 0.5, 0.5, 0.5], ["Al", "1d", 0, 0, 0.5], ["Al", "2g", 0, 0.5, 0.8679]]}}, "notes_on_the_results": {"notes": ["No lower state came from starting with parallel or opposed spins. The first, coarse run had moments, which died in the relaxation."]}, "run_times": {"relaxation_and_ground_state": ["The learned potential PET-MAD, first guess at the structure, which DFT may not use (10 atoms): 11 s on 4 vCPUs (AMD EPYC).", "Our DFT code, r²SCAN single point, 8 runs (10 atoms): from 11 s (196 k-points, light settings) to 27 s (196 k-points, spin-polarised, light settings) on 4 vCPUs (AMD EPYC), summing to 2.4 min.", "Our DFT code, r²SCAN single point, 4 runs (20 atoms, spin-polarised, light settings): from 16 s (98 k-points) to 53 s (108 k-points) on 16 vCPUs, summing to 1.8 min.", "Our DFT code, r²SCAN relaxation, 2 runs (10 atoms, 196 k-points, spin-polarised, 9 steps): 20 to 24 s each on 16 vCPUs (AMD EPYC).", "Our DFT code, r²SCAN single point with band energies (10 atoms, 256 k-points, bands at 126 k-points): 13 s on 16 vCPUs (AMD EPYC).", "Our DFT code, r²SCAN single point with density of states (10 atoms, 147 k-points, 1,176-point k-mesh for the density of states): 20 s on 4 vCPUs (AMD EPYC).", "Our DFT code, r²SCAN+SOC single point with density of states (10 atoms, 147 k-points, 1,176-point k-mesh for the density of states): 28 s on 16 vCPUs (AMD EPYC).", "Together these used 64 vCPU-minutes."]}}